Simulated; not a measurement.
{"formula": "Sc6NiTe2", "space_group": "P-62m", "property": "Raman spectrum", "method": {"name": "harmonic modes at Γ, from force constants by displacements in r²SCAN", "program": "The DFT code, with our own scripts for the modes and their symmetries", "known_error": "In our tests on 8 metals, half of 23 measured Raman lines were met within 2.1%, but three were 13 to 15% off."}, "notes": ["Only a few kinds of bond are examined in naming a mode's motion, so it may also stretch others.", "The lines' areas aren't calculated.", "Scattering by magnons is left out.", "The k-points can move a metal's low modes far: in our tests a denser mesh raised one by half in one metal, and made a large imaginary one real in another.", "The values leave out spin–orbit coupling."], "caution": "Some of these results are doubtful; see the notes after them.", "structure": {"cell": {"a": 7.75, "c": 3.747}, "sites": [["Sc", "3f", 0.3918, 0, 0], ["Sc", "3g", 0.7632, 0, 0.5], ["Ni", "1a", 0, 0, 0], ["Te", "2d", "1/3", "2/3", 0.5]], "relaxed_in": "r²SCAN", "starting_structure": "a calculated one from the Materials Project"}, "values": {"lines_allowed_by_symmetry": 10, "strongest_line_cm-1": null, "strongest_line_percent_of_area": null, "strongest_line_efficiency_1e-9_per_cm_per_sr": null, "total_efficiency_1e-9_per_cm_per_sr": null, "lines": [{"frequency_cm-1": 65, "symmetry": "E′", "kinetic_energy_and_motion": "Ni 69%, Sc 20%"}, {"frequency_cm-1": 99, "symmetry": "E′", "kinetic_energy_and_motion": "Te 67%, Sc 18%"}, {"frequency_cm-1": 141, "symmetry": "E′", "kinetic_energy_and_motion": "Sc 60%, Te 40%; stretches Sc–Te"}, {"frequency_cm-1": 151, "symmetry": "E″", "kinetic_energy_and_motion": "Sc 100%"}, {"frequency_cm-1": 164, "symmetry": "A1′", "kinetic_energy_and_motion": "Sc 100%"}, {"frequency_cm-1": 181, "symmetry": "E′", "kinetic_energy_and_motion": "Sc 80%, Te 16%; stretches Sc–Te"}, {"frequency_cm-1": 191, "symmetry": "E′", "kinetic_energy_and_motion": "Sc 80%, Te 18%; stretches Sc–Te"}, {"frequency_cm-1": 197, "symmetry": "E″", "kinetic_energy_and_motion": "Sc 100%; stretches Sc–Te"}, {"frequency_cm-1": 226, "symmetry": "E′", "kinetic_energy_and_motion": "Sc 96%"}, {"frequency_cm-1": 242, "symmetry": "A1′", "kinetic_energy_and_motion": "Sc 100%"}], "optical_modes_by_where_symmetry_allows_them": {"Raman": "2A1′ + 2E″", "infrared": "3A2″", "Raman and infrared": "6E′", "neither Raman nor infrared": "A1″ + 2A2′"}}, "ground_state": {"method": "r²SCAN", "program": "dft", "energy_above_hull_meV_per_atom": 0, "magnetic_order": "ferromagnetic", "kind_of_order_is_decided_in_this_method": false}, "notes_on_the_results": {"notes": ["In r²SCAN the crystal has no gap, so any laser would be in resonance.", "A separate calculation of its harmonic spectrum, by frozen waves, found no imaginary mode at its own wavevectors.", "The remaining notes are on the crystal's structure and ground state.", "The magnetic order is undecided, since the lowest states are too close to rank with confidence. DFT often gives a metal weak moments that the real one lacks, so this one's may not be real."]}, "run_times": {"this_property": ["r²SCAN finite-difference Γ-point phonons with their ground state (9 atoms, 637 k-points, spin-polarised): 10 min on 16 vCPUs (AMD EPYC)."]}}